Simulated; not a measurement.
{"formula": "U2Co21B6", "space_group": "Fm-3m", "property": "optical response and colour of a metal", "method": {"name": "r²SCAN", "program": "dft", "known_error": "In our tests on 21 metals, its reflectance near 633 nm missed the measured one by 4 percentage points in the median, but by 19 to 28 in copper, TiN and AuAl₂, and in an earlier test by 38 in VN."}, "notes": ["The spectrum is that of independent particles, without local fields or spin–orbit coupling. The free electrons' damping isn't calculated, but taken as 0.1 eV. The transitions between bands are smeared by 0.1 eV, and their lifetimes, which would smooth peaks and dips, are left out.", "A reflectance is a flat surface's at normal incidence, and the colour is that of its mirror reflection in daylight. They and ε are means over polarisations. The film is free-standing and has that mean ε, and the sunlight is AM1.5G. The sphere is far smaller than the wavelength, and a value for a range is a mean over photon energy.", "These are the figures of the magnetic order that is given, and can change much with that order. The plasma energy and colour can be far off if the moments are false. Correlation, which makes the electrons of a narrow f band heavier, is left out, so the real plasma energies are probably lower. r²SCAN misplaces the f levels of uranium, so the transitions from or to them are unreliable.", "The lowest plasmon is taken as the first energy at which ε₁ rises through zero with an ε₂ under 2, or under 5 if that zero is sharp. The strongest peak of energy loss can lie far higher. Over 8 eV ε₁ often grazes zero, so the plasmon can be many eV wide, and another zero could have counted. Its energy hasn't been tested against measurement.", "The remaining notes are on the crystal's structure and ground state.", "r²SCAN puts the magnetic metals Cr, Fe and Co too low in energy beside many of their compounds, so one that has been made can seem unstable, most of all where that element is among its competing phases.", "A partly filled 5f shell has several states in r²SCAN, and a calculation can end in one that is up to 0.1 eV per atom above the lowest, with another gap and another ranking of the magnetic orders. In our tests, r²SCAN's volumes for metals with moments on uranium ran from 4% too small to 7% too large.", "DFT can miss strong correlation in the 5f bands of uranium, so the real states at the Fermi level may be quite different.", "r²SCAN can give a metal moments that are too large, or that the real one lacks, and can choose the wrong order."], "caution": "The crystal's structure or ground state is in some doubt; see the notes after the results.", "values": {"unscreened_plasma_energy_of_free_electrons_eV": 2.2, "lowest_plasmon_eV": 12.18, "interband_onset_eV": null, "reflectance_percent": {"450 nm": 54, "550 nm": 57, "633 nm": 61, "650 nm": 61}, "permittivity_at_633_nm": {"ε1": -2.7, "ε2": 28}, "interband_ε2": {"0.5 eV": 102, "0.75 eV": 59, "1 eV": 43, "1.25 eV": 46, "1.5 eV": 37, "2 eV": 27, "3 eV": 17, "5 eV": 9.0}, "plasmonic_quality_−ε1/ε2_at_633_nm": 0.09, "colour_CIELAB": {"L*": 81, "a*": 2, "b*": 4, "C*": 4}, "sunlight_absorbed_by_an_opaque_piece_percent": 38, "daylight_through_a_10_nm_film_percent": 19, "absorption_of_a_small_sphere_in_water_um2_per_um3": {"400 to 700 nm": 12, "700 to 1350 nm": 3.7}, "mean_interband_ε2_from_800_to_2500_nm": 53}, "structure": {"cell": {"a": 10.554}, "sites": [["U", "8c", 0.25, 0.25, 0.25], ["Co", "4a", 0, 0, 0], ["Co", "32f", 0.3829, 0.3829, 0.3829], ["Co", "48h", 0, 0.1697, 0.1697], ["B", "24e", 0.2737, 0, 0]], "relaxed_in": "r²SCAN", "starting_structure": "a measured one from the Crystallography Open Database"}, "ground_state": {"method": "r²SCAN", "program": "dft", "energy_above_hull_meV_per_atom": 6, "magnetic_order": "ferrimagnetic"}, "notes_on_the_results": {"notes": ["The mean ε₁ first rises through zero at 0.90 eV, but with an ε₂ of 46 that is too damped to count as a plasmon. The lowest zero that is sharp, or has little loss, is the plasmon at 12.18 eV.", "The mean ε₂ of the transitions between bands is already over 1 at 0.3 eV, the lowest energy that is looked at, so no onset is given. A clear window, in which it stays under 1 just above the plasmon, is looked for only where the plasmon lies under 5 eV.", "The absorption of a small sphere of it in water has no strong, clear peak between 0.5 and 5 eV, but rises to 58 μm² per μm³ by 5 eV. The sphere's plasmon needs ε₁ near −3.5 and a small ε₂.", "The remaining notes are on the crystal's structure and ground state.", "The ground state's moments on uranium are the spins alone, without the orbital moments that spin–orbit coupling brings. The real moments on uranium, and their order, may be quite different, and in many such metals they vanish."]}, "run_times": {"this_property": ["r²SCAN single point with independent-particle optics (29 atoms, 7×7×7 k-mesh, 228 empty bands, k·p interpolation between the k-points, spin-polarised): 2.4 h on 16 vCPUs (Intel Xeon)."]}}